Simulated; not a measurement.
{"formula": "YHfRu2", "space_group": "Fm-3m", "property": "plasma frequency and Fermi velocity", "method": {"name": "r²SCAN", "program": "Our DFT code and BoltzTraP2 26.3.1", "known_error": "In our tests on 28 metals, its plasma frequencies missed the measured ones by 13% in the median and were mostly too high, most of all in the magnets Fe and FeSn, at 1.7 and 2.6 times the measured."}, "notes": ["BoltzTraP2 interpolated the bands from 104 irreducible k-points. The sums over the Fermi surface are at 300 K, without spin–orbit coupling. The plasma frequency is Drude's, unscreened. All electrons are taken to have one mean free path λ, which isn't calculated. Correlations that make electrons heavier are left out."], "caution": "The crystal's structure or ground state is in some doubt; see the notes after the results.", "structure": {"cell": {"a": 6.605}, "sites": [["Y", "4a", 0, 0, 0], ["Hf", "4b", 0.5, 0.5, 0.5], ["Ru", "8c", 0.25, 0.25, 0.25]], "relaxed_in": "r²SCAN", "starting_structure": "a calculated one from the Alexandria database"}, "values": {"plasma_frequency_eV": 6.04, "rms_fermi_velocity_1e5_m_per_s": 7.84, "resistivity_times_mean_free_path_1e-16_ohm_m2": 10.9}, "ground_state": {"method": "r²SCAN", "program": "our DFT code", "energy_above_hull_meV_per_atom": 52, "magnetic_order": "none"}, "repeats": [{"of": "a sum over the Fermi surface", "report": ["Fermi surface at 300 K, on the structure that our DFT code relaxed, by BoltzTraP2 on VASP's bands in r²SCAN without spin–orbit coupling.", "The plasma frequency is 6.04 eV in all directions. The root-mean-square velocity is 7.82 × 10⁵ m/s. On its own k-mesh and at 300 K, this sum has 0.41 states per eV and atom at the Fermi level.", "With one mean free path for all electrons, the resistivity times that path is 10.9 × 10⁻¹⁶ Ω m² in all directions.", "Each run chooses its own uniform k-mesh, which here has 2,744 points, so part of any difference from another run may be the mesh's."], "run_times": {"this_calculation": ["BoltzTraP2, band interpolation and Boltzmann transport, 2 runs (4 atoms, 3 bands): 14 s (45 irreducible k-points) and 14 s (104 irreducible k-points) on 4 vCPUs (AMD EPYC)."]}}], "notes_on_the_results": {"notes": ["On their own k-mesh, these sums have 0.41 states per eV and atom at the Fermi level.", "The remaining notes are on the crystal's structure and ground state.", "Another structure of this formula, one from Alexandria in space group P4/mmm, lies 46 meV per atom below the crystal."]}, "run_times": {"this_property": ["Our DFT code, r²SCAN single point with band energies, 3 runs (4 atoms, 9×9×9 k-mesh): from 8 s (bands at 45 k-points) to 14 s (bands at 320 k-points) on 4 vCPUs (Intel Xeon), summing to 32 s.", "BoltzTraP2, band interpolation and Boltzmann transport, 2 runs (4 atoms, 3 bands): 13 s (104 irreducible k-points) and 14 s (45 irreducible k-points) on 4 vCPUs (AMD EPYC).", "Together these used 3.9 vCPU-minutes."]}}